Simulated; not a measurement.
{"formula": "Se2F", "space_group": "P1", "property": "effective masses", "method": {"name": "r²SCAN+rVV10 without spin–orbit coupling or phonons, as the bare bands' conductivity masses, averaged over each edge's carriers at 300 K", "program": "The DFT code and BoltzTraP2 26.3.1", "known_error": "In our tests against HSE06 with spin–orbit coupling, r²SCAN's mean masses were 8% off for the electrons of 12 semiconductors and 13% off for the holes of nine, which were mostly too light."}, "notes": ["A carrier's mass is the harmonic mean over directions.", "The distance to the next band is the least at one k-point, among the states within 0.1 eV of the edge.", "Coordinates of k are in the reciprocal axes of the conventional cell.", "The remaining notes are on the crystal's structure and ground state.", "The gap in r²SCAN+rVV10 is typically 20 to 30% too narrow, by our tests."], "caution": "The crystal's structure or ground state is in some doubt; see the notes after the results.", "values": {"electron_mass_mₑ": 0.61, "electron_masses_by_direction_mₑ": {"at 7° from [011]": 0.25, "at 13° from the normal to the bc plane": 1.4, "at 12° from [11−1]": 5.7}, "electron_density_of_states_mass_mₑ": 2.3, "effective_density_of_conduction_states_at_300_K_per_cm3": 8.7e+19, "conduction_bottom_at": "near k = (0.25, −0.38, 0.31)", "distance_to_the_next_conduction_band_eV": 0.4, "hole_mass_mₑ": 0.36, "hole_masses_by_direction_mₑ": {"at 7° from [011]": 0.13, "at 19° from [01−1]": 2.4, "at 17° from the normal to the bc plane": 2.5}, "hole_density_of_states_mass_mₑ": 0.87, "effective_density_of_valence_states_at_300_K_per_cm3": 2e+19, "valence_top_at": "zone-boundary point k = (0, 0.5, −0.5)", "distance_to_the_next_valence_band_eV": 1.39}, "structure": {"cell": {"a": 4.724, "b": 6.203, "c": 5.587, "alpha": 113.95, "beta": 113.12, "gamma": 93.83}, "sites": [["Se", "1a", 0, 0, 0], ["Se", "1a", 0.1832, 0.653, 0.7511], ["Se", "1a", 0.7078, 0.4829, 0.326], ["Se", "1a", 0.464, 0.2284, 0.4614], ["F", "1a", 0.1498, 0.1831, 0.8524], ["F", "1a", 0.8981, 0.8356, 0.1921]], "relaxed_in": "r²SCAN+rVV10", "starting_structure": "a calculated one from the Alexandria database"}, "ground_state": {"method": "r²SCAN+rVV10", "program": "dft", "energy_above_hull_meV_per_atom": 96, "magnetic_order": "none"}, "notes_on_the_results": {"notes": ["The remaining notes are on the crystal's structure and ground state.", "The crystal's relaxation moved far from the starting structure."]}, "run_times": {"this_property": ["r²SCAN+rVV10 single point with band energies, 5 runs (6 atoms, 80 k-points): from 9 s (bands at 221 k-points) to 13 s (bands at 320 k-points) on 16 vCPUs (AMD EPYC), summing to 55 s.", "r²SCAN+rVV10 single point with band energies (6 atoms, 80 k-points, bands at 1 k-point): 7 s on 4 vCPUs (AMD EPYC).", "BoltzTraP2, band interpolation and Boltzmann transport (6 atoms, 3 bands, 732 irreducible k-points): 13 s on 4 vCPUs (AMD EPYC).", "Together these used 16 vCPU-minutes."]}}